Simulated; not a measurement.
{"formula": "La4Pt3Sn", "space_group": "Pmm2", "property": "optical response and colour of a metal", "method": {"name": "r²SCAN", "program": "dft", "known_error": "In our tests on 21 metals, its reflectance near 633 nm missed the measured one by 4 percentage points in the median, but by 19 to 28 in copper, TiN and AuAl₂, and in an earlier test by 38 in VN."}, "notes": ["The spectrum is that of independent particles, without local fields or spin–orbit coupling. The free electrons' damping isn't calculated, but taken as 0.1 eV. The transitions between bands are smeared by 0.1 eV, and their lifetimes, which would smooth peaks and dips, are left out.", "A reflectance is a flat surface's at normal incidence, and the colour is that of its mirror reflection in daylight. They and ε are means over polarisations. The film is free-standing and has that mean ε, and the sunlight is AM1.5G. The sphere is far smaller than the wavelength, and a value for a range is a mean over photon energy.", "r²SCAN misplaces the f levels of La, so the transitions from or to them are unreliable.", "The lowest plasmon is taken as the first energy at which ε₁ rises through zero with an ε₂ under 2, or under 5 if that zero is sharp. The strongest peak of energy loss can lie far higher. Over 8 eV ε₁ often grazes zero, so the plasmon can be many eV wide, and another zero could have counted. Its energy hasn't been tested against measurement."], "values": {"unscreened_plasma_energy_of_free_electrons_eV": 3.43, "least_unscreened_plasma_energy_over_polarisations_eV": 1.71, "polarisation_of_plasmon_and_onset": "along b", "lowest_plasmon_eV": 11.82, "interband_onset_eV": null, "reflectance_percent": {"450 nm": 45, "550 nm": 44, "633 nm": 48, "650 nm": 49}, "permittivity_at_633_nm": {"ε1": 0.09, "ε2": 15}, "interband_ε2": {"0.5 eV": 42, "0.75 eV": 31, "1 eV": 28, "1.25 eV": 26, "1.5 eV": 22, "2 eV": 14, "3 eV": 12, "5 eV": 8.5}, "colour_CIELAB": {"L*": 73, "a*": 1, "b*": 0, "C*": 1}, "sunlight_absorbed_by_an_opaque_piece_percent": 47, "daylight_through_a_10_nm_film_percent": 31, "width_of_hyperbolic_range_eV": 0.0, "absorption_of_a_small_sphere_in_water_um2_per_um3": {"400 to 700 nm": 17, "700 to 1350 nm": 6.5}, "mean_interband_ε2_from_800_to_2500_nm": 28}, "structure": {"cell": {"a": 4.183, "b": 4.542, "c": 11.384}, "sites": [["La", "1a", 0, 0, 0], ["La", "1b", 0, 0.5, 0.2967], ["La", "1c", 0.5, 0, 0.5109], ["La", "1d", 0.5, 0.5, 0.7681], ["Pt", "1a", 0, 0, 0.7358], ["Pt", "1b", 0, 0.5, 0.5602], ["Pt", "1c", 0.5, 0, 0.2435], ["Sn", "1d", 0.5, 0.5, 0.0718]], "relaxed_in": "r²SCAN", "starting_structure": "a guess, made by putting other elements into a known structure and scaling its cell"}, "ground_state": {"method": "r²SCAN", "program": "dft", "energy_above_hull_meV_per_atom": 49, "magnetic_order": "none"}, "notes_on_the_results": {"notes": ["The free electrons' plasma energy is 3.43 eV (3.9 along a, 4.2 along b and 1.7 along c). The plasmon is given for light polarised along b, where the crystal conducts best. That polarisation's ε₁ first rises through zero at 1.59 eV, but with an ε₂ of 16 that is too damped to count as a plasmon. The lowest zero that is sharp, or has little loss, is the plasmon at 11.82 eV.", "For light polarised along b, the ε₂ of the transitions between bands is already over 1 at 0.3 eV, the lowest energy that is looked at, so no onset is given. A clear window, in which it stays under 1 just above the plasmon, is looked for only where the plasmon lies under 5 eV.", "At 633 nm, by axis, ε is 1.0 + 11i along a, 1.6 + 13i along b and −2.3 + 20i along c. Depending on the polarisation, it reflects 43% along a, 44% along b and 56% along c, a contrast of 13 points.", "The absorption of a small sphere of it in water has no strong, clear peak between 0.5 and 5 eV, but rises to 54 μm² per μm³ by 5 eV. The sphere's plasmon needs ε₁ near −3.5 and a small ε₂.", "From 0.3 eV, the lowest energy that is looked at, to 1.64 eV, ε₁ is negative for one polarisation and positive for another, and that is the widest of several such stretches. But to count as hyperbolic it has to be larger in size than ε₂ in both, and no such range is 0.05 eV wide. Within that stretch it comes nearest at 0.72 eV, where ε is −23 + 41i along a, −17 + 28i along b and 22 + 36i along c."]}, "run_times": {"this_property": ["r²SCAN single point with independent-particle optics (8 atoms, 288 k-points, 144-point k-mesh for the optics, 182 bands, k·p interpolation between the k-points): 3.4 min on 4 vCPUs (AMD EPYC)."]}}